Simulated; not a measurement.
{"formula": "Hf2Al3Ge3", "space_group": "P-4m2", "property": "orbital make-up of the electronic states", "method": {"name": "r²SCAN, with Löwdin's projections of the states", "program": "our DFT code", "known_error": "In our tests on 61 crystals, our DFT code and VASP agreed within 0.05 eV on a centre and 1 point on a share nine times in ten, but another choice of orbitals often changes a share by 10 to 60% of itself, and typically moves a centre by 0.1 eV, or by 0.3 for an early metal's d and 0.7 for a metal's p."}, "notes": ["Our DFT code projects the states on free atoms' orbitals, made orthogonal by Löwdin's method, and our own script averages over energy, so counts and shares are approximate.", "A shell's centre is the mean energy of the middle 80% of its filled states, over all its element's atoms, and its marks are the means around their 10% and 90% points. Its count includes its share of the bonds, so a formally empty shell has one too.", "Energies are from the Fermi level, and states are counted down to −17 eV. A shell may have gaps between its marks, so its centre is a mean and needn't be a level. Weight in a distant band can pull a mark far out, and the centre too.", "Densities of states are of both spins, and are converged to about 5%, except beside narrow peaks and in dips. Those at the Fermi level are averaged over about 0.1 eV, so beside a steep edge they take in its tail.", "The rest of the states lies in shells that aren't named, such as most elements' outer s, or in no orbital, as between the atoms. Most metals' empty p shells aren't projected on, so their neighbours' counts and shares take in part of that weight.", "These states are calculated without spin–orbit coupling, which would split Hf 5d."], "values": {"filled_shells": {"Hf 5d": {"electrons_per_atom": 3.4, "centre_eV": -3.21, "lower_mark_eV": -7.9, "upper_mark_eV": -0.8}, "Al 3p": {"electrons_per_atom": 2.0, "centre_eV": -4.87, "lower_mark_eV": -10.7, "upper_mark_eV": -1.5}, "Ge 4s": {"electrons_per_atom": 1.3, "centre_eV": -9.09, "lower_mark_eV": -11.7, "upper_mark_eV": -3.7}, "Ge 4p": {"electrons_per_atom": 2.7, "centre_eV": -4.12, "lower_mark_eV": -7.9, "upper_mark_eV": -1.3}}, "states_at_the_fermi_level_per_eV_per_atom": 0.4, "mean_states_per_eV_per_atom_in_ranges_from_the_fermi_level": {"−1.5 to 0 eV": 0.26, "−0.3 to 0 eV": 0.41, "0 to 0.3 eV": 0.44, "0 to 1.5 eV": 0.51}, "shares_at_the_fermi_level_percent": {"Hf 5d": 37, "Ge 4p": 25, "Al 3p": 15, "Ge 4s": 7, "the rest": 16}, "states_at_the_fermi_level_per_eV_per_atom_of_its_element": {"Hf 5d": 0.58, "Al 3p": 0.16, "Ge 4s": 0.072, "Ge 4p": 0.27}}, "structure": {"cell": {"a": 3.844, "c": 9.206}, "sites": [["Hf", "2g", 0, 0.5, 0.2571], ["Al", "1a", 0, 0, 0], ["Al", "1b", 0.5, 0.5, 0], ["Al", "1c", 0.5, 0.5, 0.5], ["Ge", "1d", 0, 0, 0.5], ["Ge", "2g", 0, 0.5, 0.7748]], "relaxed_in": "r²SCAN", "starting_structure": "a calculated one, made by putting other elements into a structure from the Materials Project or the Crystallography Open Database and relaxing it with the learned potential PET-OMat"}, "ground_state": {"method": "r²SCAN", "program": "our DFT code", "energy_above_hull_meV_per_atom": 78, "magnetic_order": "none"}, "notes_on_the_results": {"notes": ["Within 1.5 eV of the Fermi level the density of states, per eV and atom and averaged over about 0.1 eV, is highest (0.62) at +1.30 eV. Within 1.5 eV of the Fermi level it is lowest (0.16) at −0.90 eV."]}, "run_times": {"this_property": ["Our DFT code, r²SCAN single point with density of states (8 atoms, 324 k-points, 2,023-point k-mesh for the density of states): 59 s on 4 vCPUs (AMD EPYC)."]}}